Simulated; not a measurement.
{"formula": "MnV2Se4", "space_group": "C2/m", "property": "lattice thermal conductivity", "of": {"temperature_K": 600}, "method": {"name": "the phonons' Boltzmann equation with three-phonon, four-phonon and isotope scattering but none by spins, and wave-like tunnelling between branches, on forces from r²SCAN", "program": "The DFT code, phono3py 4.13 and FourPhonon 1.3, with our own scripts for the force constants", "known_error": "In our test of r²SCAN near 300 K on 44 crystals that are bonded in three dimensions, it lay typically 13% above single crystals' measured values and 50% above polycrystals', and one in ten was off by a factor of 2. None of those was a metal or a magnet, or held hydrogen."}, "notes": ["The crystal is taken as perfectly ordered, and any mixing of its elements on one kind of site, as in a solid solution, would usually lower the conductivity, and greatly if their masses differ widely.", "The conductivity is a mean over directions, for the perfect lattice as it is at 0 K, whether or not that survives to this temperature.", "The force constants were fitted to the forces in 100 randomly displaced supercells, with Born charges found by perturbation theory with PBEsol+U, on the crystal as relaxed in that, with a U of 3.9 eV on Mn and 2.4 eV on V.", "The strongest bonds set the cubic forces' share, which says little of a loosely held atom.", "The carriers' medians are weighted by the heat that each mode carries, and that of the free path needn't be the product of the other two. These medians follow whichever modes still carry the heat, so more scattering can raise them.", "Branches are counted from the lowest at each wavevector.", "The phonons' mesh has 1,530 wavevectors, and a listed mode's share of the heat is that of all its equivalent wavevectors together. The modes nearest Γ also stand for the longer waves that the mesh misses, so their shares, and those of the lowest frequencies, depend on the mesh.", "Tunnelling between branches is in the conductivity, and is left out of the shares of the heat and of the medians.", "An element's sites are numbered in the order in which the structure lists them.", "The heat capacity and the diffusivity too are the vibrations' alone.", "Wavevectors q are in the reciprocal axes of the conventional cell.", "The remaining notes are on the crystal's structure and ground state.", "r²SCAN can choose the wrong magnetic order, or give one to a crystal that really has none."], "caution": "The crystal's structure or ground state is in some doubt; see the notes after the results.", "structure": {"cell": {"a": 13.545, "b": 3.687, "c": 6.245, "beta": 115.35}, "sites": [["Mn", "2a", 0, 0, 0], ["V", "4i", 0.2548, 0, 0.2949], ["Se", "4i", 0.1199, 0, 0.4633], ["Se", "4i", 0.3588, 0, 0.0167]], "relaxed_in": "r²SCAN", "starting_structure": "a calculated one from the Open Quantum Materials Database"}, "values": {"conductivity_W_per_m_K": 2.1, "conductivity_by_axis_W_per_m_K": {"a": 1.6, "b": 2.7, "c": 2.2}, "principal_conductivities_W_per_m_K": [1.4, 2.2, 2.7], "isotopically_pure_conductivity_W_per_m_K": 2.1, "conductivity_in_100_nm_grains_W_per_m_K": 1.8, "conductivity_by_axis_within_one_100_nm_grain_W_per_m_K": {"a": 1.3, "b": 2.3, "c": 1.8}, "frequency_below_which_heat_is_carried_in_100_nm_grains_cm-1": {"50%": 72, "90%": 135}, "percent_of_heat_by_the_lowest_three_branches_in_100_nm_grains": 75, "lattice_thermal_diffusivity_mm2_per_s": 1.0, "isochoric_heat_capacity_MJ_per_m3_K": 2.03, "heat_carriers": {"median_free_path_nm": 9.3, "median_speed_km_per_s": 2.4, "median_lifetime_ps": 3.9, "percent_of_heat_capacity_that_carries_half_the_heat": 1.7}, "frequency_below_which_heat_is_carried_cm-1": {"50%": 62, "90%": 127}, "percent_of_heat_by_frequency_cm-1": {"0 to 20": 7, "20 to 40": 23, "40 to 60": 17, "60 to 80": 18, "80 to 100": 15, "100 to 120": 9, "120 to 140": 5, "140 to 160": 3, "over 160": 5}, "percent_of_heat_by_branch": {"1": 21, "2": 28, "3": 30, "4": 3, "5": 4, "6": 3, "7 to 21": 10}, "modes_that_carry_the_most_heat": [{"branch": 3, "at": "q = (0, 1/17, 0)", "equivalent_wavevectors": 2, "frequency_cm-1": 26, "speed_km_per_s": 4.8, "lifetime_ps": 34, "percent_of_heat": 2.8}, {"branch": 3, "at": "q = (1/5, 0, 0)", "equivalent_wavevectors": 2, "frequency_cm-1": 23, "speed_km_per_s": 4.2, "lifetime_ps": 28, "percent_of_heat": 1.6}, {"branch": 3, "at": "q = (0, 1/17, 1/9)", "equivalent_wavevectors": 4, "frequency_cm-1": 41, "speed_km_per_s": 4.8, "lifetime_ps": 11, "percent_of_heat": 1.6}, {"branch": 3, "at": "q = (1/5, 0, −1/9)", "equivalent_wavevectors": 2, "frequency_cm-1": 31, "speed_km_per_s": 4.7, "lifetime_ps": 18, "percent_of_heat": 1.5}, {"branch": 2, "at": "q = (1/5, 1/17, −1/9)", "equivalent_wavevectors": 4, "frequency_cm-1": 25, "speed_km_per_s": 2.9, "lifetime_ps": 28, "percent_of_heat": 1.5}, {"branch": 1, "at": "q = (1/5, 1/17, 0)", "equivalent_wavevectors": 4, "frequency_cm-1": 19, "speed_km_per_s": 2.5, "lifetime_ps": 37, "percent_of_heat": 1.4}, {"branch": 3, "at": "q = (1/5, 1/17, −1/9)", "equivalent_wavevectors": 4, "frequency_cm-1": 39, "speed_km_per_s": 4.6, "lifetime_ps": 9.8, "percent_of_heat": 1.3}, {"branch": 3, "at": "q = (0, 0, 1/9)", "equivalent_wavevectors": 2, "frequency_cm-1": 30, "speed_km_per_s": 4.6, "lifetime_ps": 14, "percent_of_heat": 1.2}], "heat_capacity_weighted_anharmonic_linewidth_percent_of_frequency": 3.1, "cubic_forces_at_classical_thermal_displacements_percent_of_harmonic": 25, "four_phonon_percent_of_heat_carrying_phonons_scattering": 12, "tunnelling_percent_of_conductivity": 9}, "ground_state": {"method": "r²SCAN", "program": "dft", "energy_above_hull_meV_per_atom": 1, "magnetic_order": "antiferromagnetic"}, "notes_on_the_results": {"notes": ["The direction of the lowest principal value lies 1° from the normal to b and c.", "The forces are those of the antiferromagnetic state that was calculated, at 0 K. Its spins then have less symmetry than the crystal, so the fit averages the force constants over their domains, and misses the harmonic forces by 2.7%. Heat that the spins carry is left out, and so is their scattering of phonons. That scattering would lower the lattice's part, above all where the spins are disordered. In our test at 300 K, MnF₂, MnO and MnTe, and NiO and Fe₂O₃ with a U, came out at 0.7 to 1.4 times their measured conductivities, but Cr₂O₃ at 3.4 times.", "The conductivity would be 14% higher without four-phonon scattering, and unchanged in the relaxation-time approximation.", "Our own correction for the longest sound waves, which phono3py's mesh samples poorly, gives 9% of the conductivity.", "The grains' walls are taken to scatter every phonon. The conductivity in grains includes 0.19 W/(m K) of tunnelling, which was calculated again with the walls' scattering added to the modes' widths. The values by axis within one grain include tunnelling.", "Tunnelling isn't calculated again for the mean values without four-phonon scattering and with one isotope of each element, but is held at 0.19 W/(m K).", "By the fitted force constants, the lowest optical mode at Γ is 98 cm⁻¹, moving the atoms mostly along b, with 71% of its kinetic energy on Mn and 22% on Se (19% on Se1); and the lowest mode of the waves that double the cell, at the zone-boundary point q = (1, 0, 0), is 44 cm⁻¹, moving the atoms mostly along b, with 71% of its kinetic energy on Se (45% on Se1 and 27% on Se2) and 29% on V. A mode can be low because its atoms are heavy, so these shares needn't show which atom is held most loosely.", "A separate calculation of its harmonic spectrum, by frozen waves, found no imaginary mode at its own wavevectors.", "The remaining notes are on the crystal's structure and ground state.", "In its magnetic order, a distortion shifts atoms by up to 0.02 Å, which is averaged out in the structure that is given.", "Without a U, the gap in r²SCAN of a compound with moments on an open d shell can be several times too narrow."]}, "run_times": {"this_property": ["Drawing of randomly displaced supercells: 2 s on 4 vCPUs (AMD EPYC).", "r²SCAN single point, 104 runs (spin-polarised): from 21 s (42 atoms, 10 k-points) to 97 s (70 atoms, 10 k-points) on 16 vCPUs, summing to 97 min.", "PBEsol+U single point, 4 runs (14 atoms, spin-polarised): from 15 s to 20 s (both of those: 30 k-points) on 4 vCPUs (AMD EPYC), summing to 67 s.", "PBEsol+U single point, 2 runs (14 atoms, spin-polarised): 19 s (150 k-points) and 25 s (192 k-points) on 16 vCPUs (AMD EPYC).", "PBEsol+U search for the lowest filling of the orbitals, 2 runs (14 atoms, 8 k-points, spin-polarised, light settings): 15 to 62 s each on 4 vCPUs (AMD EPYC).", "PBEsol+U relaxation (14 atoms, 72 k-points, spin-polarised, 6 steps): 26 s on 16 vCPUs (AMD EPYC).", "PBEsol+U single point with band energies, 3 runs (14 atoms, 150 k-points, spin-polarised): from 19 s (bands at 24 k-points) to 62 s (bands at 159 k-points) on 16 vCPUs (AMD EPYC), summing to 1.8 min.", "PBEsol+U DFPT permittivity and Born charges with their ground state (14 atoms, 150 k-points, further k-points of its own for the field's response, spin-polarised): 2.2 min on 16 vCPUs (AMD EPYC).", "phono3py and FourPhonon, phonon Boltzmann transport with three-phonon scattering and randomly sampled four-phonon processes, after a fit of force constants to given forces (7 atoms, 1,530 three-phonon q-points): 6.0 min on 16 vCPUs (Intel Xeon).", "Together these used 29 vCPU-hours."]}}